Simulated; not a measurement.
{"formula": "BaGe(PO4)2", "space_group": "C2/m", "property": "vacancy", "of": {"defect": "Ba vacancy", "charge": 0}, "method": {"name": "r²SCAN supercell, relaxed in a fixed cell", "program": "dft", "known_error": "In 25 pure metals the vacancy's energy was 0.3 eV from the measured one on average and up to 1.1 eV off, and five vacancies other than O's in compounds with a gap were 0.2 to 1.1 eV too low; no alloy or metallic compound was checked, and of magnetic compounds only two oxides, whose O vacancies were 0.3 and 0.9 eV too high."}, "notes": ["It is in a supercell of 96 atoms that repeats every 10.6 Å.", "In the compound the chemical potential of Ba is at most its element's, and wherever it is lower, the vacancy costs less by as much.", "Only the neutral defect was calculated, though in a crystal with a gap a charged one may cost less.", "The remaining notes are on the crystal's structure and ground state.", "The gap in r²SCAN is typically 20 to 30% too narrow, by our tests."], "caution": "Some of these results are doubtful; see the notes after them.", "values": {"formation_energy_with_its_atom_put_in_its_element_eV": 12.2, "the_same_with_no_atom_moved_eV": 12.66, "element_as": "bcc Ba (space group Im-3m)", "change_of_net_moment_muB": 1.9}, "structure": {"cell": {"a": 7.978, "b": 5.091, "c": 7.735, "beta": 95.07}, "sites": [["Ba", "2a", 0, 0, 0], ["Ge", "2c", 0, 0, 0.5], ["P", "4i", 0.3694, 0, 0.696], ["O", "4i", 0.2291, 0, 0.5493], ["O", "4i", 0.3174, 0, 0.8794], ["O", "8j", 0.0189, 0.253, 0.3244]], "relaxed_in": "r²SCAN", "starting_structure": "a measured one from the Crystallography Open Database"}, "ground_state": {"method": "r²SCAN", "program": "dft", "energy_above_hull_meV_per_atom": 0, "magnetic_order": "none"}, "notes_on_the_results": {"notes": ["Relaxing moves the nearest atoms: 10 O by between 0.04 Å inwards and 0.19 Å outwards.", "The crystal's gap in r²SCAN is 5.34 eV, and the vacancy leaves 2.0 holes in the valence band or near it. Electrons or holes crowd the band of so small a cell, and an estimate of that, 0.02 eV, has been taken off the energy.", "Many real oxides, nitrides and halides trap a hole on one or two anions beside a cation's vacancy, and a functional without exact exchange tends to spread it. So such a vacancy's empty levels may lie much deeper in the gap, and nothing here shows that it is a shallow acceptor.", "A learned potential (PET-OMat) gave DFT its first guess, and found no other low minimum by pushing the atoms around this vacancy. Four further starting structures for DFT had a new bond between two of the vacancy's anions. Those gave no clearly lower form. Also relaxed: the same site from a starting structure with bonded anions, 1.65 eV higher (its largest move is O's 1.35 Å and its shortest new contact is O–O at 1.60 Å)."]}, "run_times": {"this_property": ["The learned potential PET-OMat, relaxations of a supercell with a vacancy (95 atoms, 1 defect position): 2.6 min on 16 vCPUs (Intel Xeon).", "r²SCAN relaxation in a fixed cell, 11 runs (6 k-points): from 25 s (95 atoms, 6 steps) to 95 s (95 atoms, 15 steps) on 16 vCPUs (AMD EPYC), summing to 9.9 min.", "r²SCAN single point, 20 runs (95 atoms, spin-polarised): from 24 s to 77 s (both of those: 6 k-points) on 16 vCPUs (AMD EPYC), summing to 16 min.", "r²SCAN single point, 2 runs (12 atoms): 6 s (48 k-points) and 9 s (128 k-points) on 4 vCPUs (AMD EPYC).", "Together these used 7.5 vCPU-hours.", "Its runs, timed or not, include those on the perfect crystal, but not any shared ones behind its element's energy."]}}